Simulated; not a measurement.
{"formula": "Mg6Se5S", "space_group": "C2/m", "property": "point defect", "of": {"defect": "F on S's site"}, "method": {"name": "DD-RSH-CAM supercell at one k-point, with the atoms held where r²SCAN left them after a search in PBEsol, and corrected for its size", "program": "VASP 6.6.1, with our DFT code for the band gap and the permittivities, and pydefect 0.10.1 for the correction", "known_error": "Seventeen donors' levels were 0.19 eV from measured ones on average, but the six deeper than 0.1 eV were 0.4 off and the worst 1.7."}, "notes": ["Charges from +1 to −1 were calculated, in a supercell of 48 atoms whose images lie 10.2 Å apart. There, at one mean-value k-point, away from Γ, VASP relaxed eleven defect structures with PBEsol, and then, with r²SCAN, the best at each charge that the defect held. A relaxation stops, often at its first step in the second functional, once it is predicted to gain under 4 meV more in the first or 8 meV in the second, and that gain is counted. One that runs out of steps may have up to 50 meV left. The size correction (after Kumagai and Oba) uses a static permittivity of 17.1 to 17.2 by axis.", "Only the nearest neighbours are listed, so longer bonds may be left out.", "The remaining notes are on the crystal's structure and ground state.", "The gap in r²SCAN is typically 20 to 30% too narrow, by our tests."], "caution": "Some of these results are doubtful; see the notes after them.", "values": {"host_band_gap_eV": 3.24, "stable_charges": [1, 0, -1], "transition_levels": [{"charges": "+1/0", "above_valence_band_eV": 3.22, "below_conduction_band_eV": 0.01, "kind": "shallow donor"}, {"charges": "0/-1", "above_valence_band_eV": 3.23, "below_conduction_band_eV": 0.0}]}, "structure": {"cell": {"a": 6.65, "b": 11.519, "c": 6.648, "beta": 109.47}, "sites": [["Mg", "4i", 0.2573, 0, 0.7463], ["Mg", "8j", 0.2447, 0.3375, 0.7469], ["Se", "2a", 0, 0, 0], ["Se", "4g", 0, 0.3331, 0], ["Se", "4h", 0, 0.1669, 0.5], ["S", "2d", 0, 0.5, 0.5]], "relaxed_in": "r²SCAN", "starting_structure": "a calculated one from the Alexandria database"}, "ground_state": {"method": "r²SCAN", "program": "our DFT code", "energy_above_hull_meV_per_atom": 16, "magnetic_order": "none"}, "notes_on_the_results": {"notes": ["VASP then ran DD-RSH-CAM on three of the defect's structures and on the perfect cell, with the atoms held. Those are the states that were stable in r²SCAN or might become so, and the hybrid hasn't tested any other charge. The valence-band top is the perfect cell's highest level, moved by r²SCAN's step from its k-point to the true top, and the gap of 3.2 eV is DD-RSH-CAM's by our DFT code. DD-RSH-CAM's share of exact exchange falls from 100% at short range to 18% at long range, which is the inverse of the crystal's electronic permittivity, and is half way between at 0.4 Å.", "As the Fermi level rises through the gap, the defect's charge goes from +1 to 0, then −1. (+1/0) is shallow: no deeper state of its electron was found, and a hydrogen-like model with a calculated band mass of 0.31 free-electron masses binds it by roughly 0.014 eV. (0/−1) lies 3.23 eV above the valence-band top and 0.00 eV below the conduction-band bottom.", "Counting from the valence-band top, the study from r²SCAN's energies, in HSE06's gap of 2.8 eV, has (+1/0) shallow, about 0.014 eV from the conduction-band bottom by a hydrogen-like model.", "At a charge of +1, it has 3 Mg at 2.15 to 2.18 Å, where S had 6 Mg at 2.66 Å (of which 3 Mg are now 3.48 to 3.51 Å away), and lies 0.8 Å off the site. At a charge of −1, it has 3 Mg at 2.06 Å, where S had 6 Mg at 2.66 Å (of which 3 Mg are now 3.31 to 3.35 Å away), and lies 1.2 Å off the site.", "A shallow level's depth isn't the hybrid's own, since the model takes its mass and permittivity from the study in r²SCAN. The level (0/−1) lies so near the conduction-band bottom that the charge −1 may not be stable."]}, "run_times": {"this_property": ["Our DFT code, r²SCAN DFPT permittivity and Born charges with their ground state (12 atoms, 4×4×4 k-mesh, further k-points of its own for the field's response): 27 s on 16 vCPUs (AMD EPYC).", "Our DFT code, RPA@r²SCAN dielectric matrix at one q-point with its ground state (12 atoms, 3 k-points, 1,002 empty bands, 150 eV screening cutoff): 21 s on 16 vCPUs (AMD EPYC).", "Our DFT code, DD-RSH-CAM single point (12 atoms, 36 k-points): 53 s on 16 vCPUs (AMD EPYC).", "Our DFT code, DD-RSH-CAM's screened stand-in single point with band energies (12 atoms, 36 k-points, bands at 2 k-points): 61 s on 16 vCPUs (AMD EPYC).", "Our DFT code, r²SCAN single point (12 atoms, 36 k-points): 6 s on 4 vCPUs (AMD EPYC).", "Our DFT code, HSE06 single point with band energies (12 atoms, 36 k-points, bands at 2 k-points): 66 s on 16 vCPUs (AMD EPYC).", "Our DFT code, r²SCAN single point with band energies (12 atoms, 100 k-points, bands at 4 k-points): 13 s on 4 vCPUs (AMD EPYC).", "Our DFT code, r²SCAN DFPT Γ-point phonons, permittivity and Born charges with their ground state (12 atoms, 4×4×4 k-mesh, further k-points of its own for the field's response): 51 s on 16 vCPUs (AMD EPYC).", "pydefect, finite-size charge corrections, 11 runs: 2 to 3 s each on 4 vCPUs, summing to 25 s.", "Its runs, timed or not, include those on the perfect crystal, and the semilocal search for the defect's structures."]}}